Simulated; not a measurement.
{"formula": "BeZnGe2As4", "space_group": "I-42m", "property": "a calculation that gave no result", "of": {"calculation": "the study of a defect in DD-RSH-CAM", "settings": {"put": "vacancy", "on": "As"}}, "method": {"name": "the study of a defect in DD-RSH-CAM, for the crystal as relaxed in r²SCAN", "program": "dft"}, "caution": "The crystal's structure or ground state is in some doubt; see the notes after the results.", "structure": {"cell": {"a": 5.536, "c": 10.987}, "sites": [["Be", "2a", 0, 0, 0], ["Zn", "2b", 0, 0, 0.5], ["Ge", "4d", 0, 0.5, 0.25], ["As", "8i", 0.2367, 0.2367, 0.1157]], "relaxed_in": "r²SCAN", "starting_structure": "a calculated one from the Alexandria database"}, "ground_state": {"method": "r²SCAN", "program": "dft", "energy_above_hull_meV_per_atom": 15, "magnetic_order": "none"}, "notes_on_the_results": {"notes": ["In r²SCAN the crystal has almost no gap, so it has no permittivity from which to take a share of exact exchange.", "The remaining notes are on the crystal's structure and ground state.", "In r²SCAN, a gap as narrow as this crystal's is often half the real one, or less."]}}